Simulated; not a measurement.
{"what": "The passage of one NO molecule from the gas through hexagonal bilayer SiO₂ with no defect.", "series": ["Gases through hexagonal bilayer SiO₂ with no defect (the gas changes)", "NO through openings in hexagonal bilayer SiO₂ (the opening changes)", "NO through sheets with no defect (the sheet changes)"], "method": "Plane-wave PAW DFT in VASP 6.6.1, with Gaussian smearing of 0.01 eV, and a correction of the energy for the cell's dipole. Structures, and every value that names no other method, are from r²SCAN+rVV10 on Γ alone, at its own lattice constant. Structures, paths and vibrations are on quicker settings (450 eV, coarser grids and softer datasets), and the values under energies are single points at 500 eV. At each minimum and top the next lower total moment was tried too. So was the next higher, if the free guest and the empty sheet have that much, if moments were opposed, or if the gap for turning a spin was under 1.2 eV. Where a low-lying state had two or more unpaired electrons on separate atoms, one start with those opposed was tried as well. The values of HSE06+D3(BJ), rev-vdW-DF2, RPBE+D3(0) are single points at those structures, from r²SCAN+rVV10's lowest spin state and any of another total within 0.4 eV, and not their own minima or saddles. D3 is added by the library dftd3, with no three-body term. The periodic cell is neutral, with one guest, and the sheet free-standing, with no substrate or field. Spin is collinear, with no spin–orbit coupling. Energies are static, with no zero-point or thermal terms, except where they say so.", "search": "The learned potential PET-MAD-S 1.6 proposed the structures. It relaxed the gas from 36 random places and turns within the sheet, each at a fixed height and within 2.8 Å of the cell's middle, and from ten above it. From 5 of the lowest of those in which the gas and the sheet stayed whole, it pulled the gas out to both sides, which gave 5 whole ways through. r²SCAN+rVV10 followed the lowest from end to end, by our own optimiser: each image was relaxed across the path, with a spring to its proposed place, and the saddles of any highest humps were then converged with no spring. A saddle's order was tested only in the gas's own vibrations. Minima were relaxed in r²SCAN+rVV10 with every atom free and the cell fixed. No way was tried on which the gas comes out in pieces or changes atoms with the sheet, and reactions weren't searched for, so a lower route or minimum may exist.", "lab_check": "This kind missed four of its five marks against measurements, in r²SCAN+rVV10, one of them only for want of two rates. The barriers out of bilayer silica's cage for Ar, Kr and Xe are 1% under, 11% over and 22% over those that we infer from release temperatures on Ru (Zhong et al., Adv. Funct. Mater. 29, 1806583), so their rise from Ar to Xe is 57% too steep. Ten wells on graphene are 19% deeper in all than values scaled from graphite's, and neon's twice as deep. Three wells' heights are within 4%. Of twelve measured limits on rates through perfect sheets, ten are met, and for two we have no rate. We found no measured barrier for a known vacancy, boundary or hole, so those are unchecked.", "known_errors": "The search can miss a lower path or minimum. Eight random cases were searched again, harder and from another seed: seven gave the same within 2 meV, and one a top 16% higher. In cells 1.8 times as large, three cases on graphene and h-BN had tops and wells within 7%. The other functionals are at the main one's lattice constant, so part of their spread is strain. In graphene and h-BN, RPBE gains about 0.8 eV for each Å by which the sheet's bonds lengthen in all, which can be most of a low barrier, and rev-vdW-DF2 a third of that. On the chalcogenides that turns the relaxations' noise into up to 0.01 eV, or all of helium's well. ", "definitions": "Energies count from the free, relaxed gas and the empty sheet, unless they say otherwise. The path runs from above the sheet to below it. A height is that of the gas's centre of mass over the sheet's middle plane, as that lies about the opening. A well is a minimum in which the gas is whole, and none of its atoms lies within 1.2 times their covalent radii's sum of one of the sheet's. A minimum that fails that test counts as bonded, but for a noble gas's. The energy that is simply called the well's is that of the lowest before the path's first hump, or where the faces are alike, of any deeper one after its last, whose mirror image would come first. One within the opening is any between the first and last humps, and can lie outside the sheet. The contacts are the shortest, and the tightest for the atoms' covalent radii, and needn't be whole shells. An element's widening is the mean move, away from the gas and within the sheet's plane, of its atom that is nearest to the gas and any up to 0.3 Å further. A tilt is the angle of the line from its N to its O from the upward normal.", "empty_sheet": {"cell": "Si28O56", "lattice_constant_A": 5.261, "faces_are_alike": true, "widest_straight_channel_radius_to_the_nuclei_A": 2.61, "cell_moment_muB": 0, "gap_between_the_cells_levels_at_Γ_eV": {"r²SCAN+rVV10": 6.09, "HSE06+D3(BJ)": 7.34}}, "free_gas": {"bonds_A": ["N–O 1.159"], "moment_muB": {"r²SCAN+rVV10": 1.0, "HSE06+D3(BJ)": 1.0, "rev-vdW-DF2": 1.0, "RPBE+D3(0)": 1.0}}, "energies": {"top_over_the_free_gas_eV": {"r²SCAN+rVV10": 0.39, "HSE06+D3(BJ)": 0.63, "rev-vdW-DF2": 0.52, "RPBE+D3(0)": 0.7}, "well_over_the_free_gas_eV": {"r²SCAN+rVV10": -0.148, "HSE06+D3(BJ)": -0.118, "rev-vdW-DF2": -0.115, "RPBE+D3(0)": -0.099}, "well_before_the_top_over_the_free_gas_eV": {"r²SCAN+rVV10": -0.116, "HSE06+D3(BJ)": -0.093, "rev-vdW-DF2": -0.088, "RPBE+D3(0)": -0.083}, "well_within_the_opening_over_the_free_gas_eV": {"r²SCAN+rVV10": -0.196, "HSE06+D3(BJ)": 0.054, "rev-vdW-DF2": -0.041, "RPBE+D3(0)": 0.084}, "top_over_the_well_eV": {"r²SCAN+rVV10": 0.54, "HSE06+D3(BJ)": 0.74, "rev-vdW-DF2": 0.64, "RPBE+D3(0)": 0.8}, "top_over_the_well_within_the_opening_eV": {"r²SCAN+rVV10": 0.59, "HSE06+D3(BJ)": 0.57, "rev-vdW-DF2": 0.56, "RPBE+D3(0)": 0.61}}, "the_gas's_vibrations_per_cm": {"about": "Harmonic, with the sheet held still, and negative where imaginary. Those under about 100 are within the noise.", "free": [1979], "at_the_top": [127, 202, 234, 245, 1989], "along_the_path": -110}, "what_zero_point_energy_would_add_to_the_top_eV": 0.051, "well_before_the_top": {"height_A": 4.37, "tilt_degrees": 173, "own_bonds_A": ["N–O 1.158"], "closest_contacts_A": ["O to O 3.11", "O to O 3.11", "O to O 3.12", "O to O 3.13", "O to O 3.14", "O to O 3.14"], "bader_charge_e": -0.01, "largest_move_of_a_sheet_atom_A": 0.04, "cell_moment_muB": {"r²SCAN+rVV10": 1.0, "HSE06+D3(BJ)": 1.0, "rev-vdW-DF2": 1.0, "RPBE+D3(0)": 1.0}, "gap_between_the_cells_levels_at_Γ_eV": {"r²SCAN+rVV10": 0.98, "HSE06+D3(BJ)": 2.81}}, "well_within_the_opening": {"height_A": -0.1, "tilt_degrees": 180, "own_bonds_A": ["N–O 1.160"], "closest_contacts_A": ["O to O 3.02", "O to O 3.02", "O to O 3.02", "O to O 3.03", "O to O 3.05", "O to O 3.06", "N to Si 3.23", "N to Si 3.23", "N to Si 3.24", "N to Si 3.24", "N to Si 3.24", "N to Si 3.24"], "bader_charge_e": -0.04, "widening_A": {"O": 0.01, "Si": 0.0}, "largest_move_of_a_sheet_atom_A": 0.05, "cell_moment_muB": {"r²SCAN+rVV10": 1.0, "HSE06+D3(BJ)": 1.0, "rev-vdW-DF2": 1.0, "RPBE+D3(0)": 1.0}, "gap_between_the_cells_levels_at_Γ_eV": {"r²SCAN+rVV10": 0.93, "HSE06+D3(BJ)": 2.73}}, "well_after_the_top": {"height_A": -4.34, "tilt_degrees": 131, "own_bonds_A": ["N–O 1.158"], "closest_contacts_A": ["N to O 3.15", "N to O 3.16", "N to O 3.18", "N to O 3.20", "N to O 3.20", "O to O 3.16"], "bader_charge_e": 0.0, "largest_move_of_a_sheet_atom_A": 0.06, "cell_moment_muB": {"r²SCAN+rVV10": 1.0, "HSE06+D3(BJ)": 1.0, "rev-vdW-DF2": 1.0, "RPBE+D3(0)": 1.0}, "gap_between_the_cells_levels_at_Γ_eV": {"r²SCAN+rVV10": 1.01, "HSE06+D3(BJ)": 2.84}}, "top_of_the_path": {"height_A": -1.81, "tilt_degrees": 180, "own_bonds_A": ["N–O 1.155"], "closest_contacts_A": ["O to O 2.67", "O to O 2.67", "O to O 2.69", "O to O 2.69", "O to O 2.69", "O to O 2.69", "N to Si 3.09", "N to Si 3.09", "N to Si 3.09", "N to Si 3.09", "N to Si 3.09", "N to Si 3.09"], "bader_charge_e": -0.03, "widening_A": {"O": 0.05, "Si": 0.02}, "largest_move_of_a_sheet_atom_A": 0.08, "cell_moment_muB": {"r²SCAN+rVV10": 1.0, "HSE06+D3(BJ)": 1.0, "rev-vdW-DF2": 1.0, "RPBE+D3(0)": 1.0}, "gap_between_the_cells_levels_at_Γ_eV": {"r²SCAN+rVV10": 0.9, "HSE06+D3(BJ)": 2.72}, "energy_of_deforming_the_sheet_alone_eV": 0.05}, "path": {"about": "In r²SCAN+rVV10 on the quicker settings, with the smearing's entropy. Here energies count from the first image, in which the gas is already near the sheet, at about -0.06 eV from the free gas. The images include the saddles that were climbed. The others are only roughly relaxed, on springs, and can lie a few per cent over those. Of two humps that mirror each other only one was climbed. ", "images_height_A": [5.52, 4.99, 4.46, 3.94, 3.42, 2.89, 2.36, 1.93, 1.31, 0.78, 0.26, -0.26, -0.79, -1.31, -1.81, -2.37, -2.89, -3.42, -3.94, -4.47, -4.99, -5.52], "images_eV": [0.0, -0.03, -0.05, -0.02, 0.1, 0.27, 0.4, 0.43, 0.35, 0.15, -0.08, -0.12, 0.08, 0.36, 0.46, 0.37, 0.24, 0.11, 0.0, -0.05, -0.04, -0.01], "images_tilt_degrees": [176, 177, 173, 176, 178, 178, 179, 180, 178, 176, 179, 178, 179, 178, 180, 180, 176, 180, 179, 169, 179, 179], "images_cell_moment_muB": [1.0, 1.0, 1.0, 1.0, 1.0, 1.0, 1.0, 1.0, 1.0, 1.0, 1.0, 1.0, 1.0, 1.0, 1.0, 1.0, 1.0, 1.0, 1.0, 1.0, 1.0, 1.0], "saddles": [{"height_A": 1.93, "eV": 0.43}, {"height_A": -1.81, "eV": 0.46}]}, "structures": {"about": "Cartesian positions in Å, from r²SCAN+rVV10, of the guest and then of 24 of the sheet's atoms about its way.", "cell": [[13.154, 4.557, 0.0], [-10.523, 9.113, 0.0], [0.0, 0.0, 18.0]], "empty": ["Si 0.00 3.04 1.61", "Si 2.63 1.52 1.61", "Si 2.63 1.52 -1.61", "O 1.33 2.30 2.15", "O 1.30 2.26 -2.15", "O 2.61 0.00 2.15", "O 2.65 0.00 -2.15", "O -1.30 2.26 2.15", "O -1.33 2.30 -2.15", "Si -2.63 -1.52 1.61", "O -2.63 -1.52 0.00", "Si -2.63 -1.52 -1.61", "O -1.30 -2.26 2.15", "O -1.33 -2.30 -2.15", "Si -2.63 1.52 1.61", "O -2.63 1.52 0.00", "Si -2.63 1.52 -1.61", "O -2.65 0.00 2.15", "O -2.61 0.00 -2.15", "Si 2.63 -1.52 1.61", "O 2.63 -1.52 0.00", "Si 2.63 -1.52 -1.61", "O 1.33 -2.30 2.15", "O 1.30 -2.26 -2.15"], "well_before_the_top": ["N -0.06 0.14 4.98", "O -0.01 0.01 3.83", "Si 0.00 3.04 1.61", "Si 2.63 1.52 1.61", "Si 2.63 1.52 -1.61", "O 1.32 2.28 2.15", "O 1.29 2.24 -2.15", "O 2.64 0.00 2.15", "O 2.68 0.00 -2.15", "O -1.31 2.28 2.15", "O -1.34 2.32 -2.15", "Si -2.63 -1.52 1.61", "O -2.63 -1.52 0.00", "Si -2.63 -1.52 -1.61", "O -1.32 -2.29 2.15", "O -1.34 -2.32 -2.15", "Si -2.63 1.52 1.61", "O -2.63 1.52 0.00", "Si -2.63 1.52 -1.61", "O -2.63 0.00 2.15", "O -2.58 0.00 -2.15", "Si 2.63 -1.52 1.61", "O 2.63 -1.52 0.00", "Si 2.63 -1.52 -1.61", "O 1.31 -2.27 2.15", "O 1.29 -2.23 -2.15"], "well_within_the_opening": ["N 0.00 0.00 0.52", "O 0.00 0.00 -0.64", "Si 0.00 3.04 1.61", "Si 2.64 1.52 1.61", "Si 2.64 1.52 -1.61", "O 1.32 2.29 2.14", "O 1.32 2.28 -2.14", "O 2.65 0.00 2.15", "O 2.66 0.00 -2.15", "O -1.31 2.26 2.14", "O -1.32 2.28 -2.14", "Si -2.64 -1.52 1.61", "O -2.65 -1.52 0.00", "Si -2.64 -1.52 -1.61", "O -1.31 -2.27 2.14", "O -1.32 -2.28 -2.14", "Si -2.64 1.51 1.61", "O -2.65 1.52 0.00", "Si -2.64 1.52 -1.61", "O -2.67 0.00 2.15", "O -2.65 0.00 -2.15", "Si 2.64 -1.51 1.61", "O 2.65 -1.52 0.00", "Si 2.64 -1.51 -1.61", "O 1.32 -2.28 2.14", "O 1.31 -2.27 -2.14"], "well_after_the_top": ["N 0.02 0.03 -3.94", "O -0.18 -0.82 -4.70", "Si 0.00 3.04 1.61", "Si 2.63 1.52 1.61", "Si 2.63 1.52 -1.61", "O 1.30 2.25 2.15", "O 1.33 2.30 -2.14", "O 2.67 0.00 2.15", "O 2.62 0.00 -2.15", "O -1.33 2.31 2.15", "O -1.31 2.27 -2.15", "Si -2.63 -1.52 1.61", "O -2.63 -1.51 0.00", "Si -2.63 -1.52 -1.61", "O -1.33 -2.31 2.15", "O -1.31 -2.28 -2.14", "Si -2.63 1.52 1.61", "O -2.63 1.51 0.00", "Si -2.63 1.52 -1.61", "O -2.59 0.00 2.15", "O -2.64 0.00 -2.15", "Si 2.63 -1.52 1.61", "O 2.63 -1.52 0.00", "Si 2.63 -1.52 -1.61", "O 1.30 -2.25 2.15", "O 1.32 -2.29 -2.15"], "top_of_the_path": ["N 0.00 0.00 -1.19", "O 0.00 0.00 -2.35", "Si 0.00 3.04 1.61", "Si 2.63 1.52 1.61", "Si 2.64 1.54 -1.61", "O 1.35 2.34 2.14", "O 1.34 2.33 -2.14", "O 2.56 0.00 2.14", "O 2.66 0.01 -2.14", "O -1.28 2.22 2.14", "O -1.35 2.32 -2.14", "Si -2.63 -1.52 1.61", "O -2.64 -1.53 0.00", "Si -2.64 -1.54 -1.61", "O -1.28 -2.22 2.14", "O -1.34 -2.33 -2.14", "Si -2.63 1.52 1.61", "O -2.65 1.52 0.00", "Si -2.65 1.53 -1.61", "O -2.70 0.00 2.14", "O -2.66 -0.01 -2.14", "Si 2.63 -1.52 1.61", "O 2.65 -1.52 0.00", "Si 2.65 -1.53 -1.61", "O 1.35 -2.34 2.14", "O 1.35 -2.32 -2.14"]}, "run_times": ["r²SCAN+rVV10 relaxations of the perfect sheet's unit in VASP, at eight lattice constants (12 atoms): 2,775 s on 8 vCPUs (AMD EPYC).", "r²SCAN+rVV10 relaxation in VASP, with any trials of other spin states, 5 runs (84 to 86 atoms): 562 to 14,844 s each on 16 vCPUs (AMD EPYC).", "r²SCAN+rVV10 relaxation in VASP, with any trials of other spin states (2 atoms): 1,289 s on 8 vCPUs (Intel Xeon).", "a search for resting places and paths, by the learned potential PET-MAD-S 1.6 (86 atoms): 646 s on 8 vCPUs (AMD EPYC).", "r²SCAN+rVV10 relaxation of one image across its path, in VASP, 22 runs (86 atoms): 805 to 4,265 s each on 16 vCPUs (AMD EPYC, Intel Xeon).", "r²SCAN+rVV10 search for a saddle in VASP, with the guest's vibrations and any trials of other spin states there, 2 runs (86 atoms): 5,919 to 6,335 s each on 16 vCPUs (AMD EPYC).", "single points in VASP, with any trials of other spin states, by r²SCAN+rVV10, rev-vdW-DF2, RPBE+D3(0), 5 runs (84 to 86 atoms): 644 to 3,065 s each on 16 vCPUs (AMD EPYC, Intel Xeon).", "single points in VASP, with any trials of other spin states, by r²SCAN+rVV10, HSE06+D3(BJ), 5 runs (84 to 86 atoms): 429 to 1,799 s each on 32 vCPUs (AMD EPYC, Intel Xeon).", "single points in VASP, with any trials of other spin states, by r²SCAN+rVV10 (84 atoms): 415 s on 16 vCPUs (AMD EPYC).", "the guest's vibrations by finite differences, in r²SCAN+rVV10, in VASP (2 atoms): 1,518 s on 8 vCPUs (AMD EPYC).", "single points in VASP, with any trials of other spin states, by r²SCAN+rVV10, rev-vdW-DF2, RPBE+D3(0) (2 atoms): 637 s on 8 vCPUs (Intel Xeon).", "single points in VASP, with any trials of other spin states, by r²SCAN+rVV10, HSE06+D3(BJ) (2 atoms): 534 s on 8 vCPUs (AMD EPYC).", "single points in VASP, with any trials of other spin states, by r²SCAN+rVV10 (2 atoms): 184 s on 8 vCPUs (Intel Xeon)."]}